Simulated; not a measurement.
{"title": "A matched pair for the selective deposition of Ru: Ru(EtCp)(NC₄H₄), with SiMe₂(NMe₂)₂ as the inhibitor, on TiN(100) and on Si₃N₄", "precursor": "Ru(EtCp)(NC₄H₄) [(ethylcyclopentadienyl)(pyrrolyl)ruthenium]", "inhibitor": "SiMe₂(NMe₂)₂ [bis(dimethylamino)dimethylsilane]", "co-reactant": "H₂ [hydrogen]", "series": ["Selective deposition: each precursor, after SiMe₂(NMe₂)₂ [bis(dimethylamino)dimethylsilane], on two surfaces. The first is bare TiN(100), and the second is amorphous Si₃N₄ with 4.3 NH₂ and 4.3 NH per nm²", "Selective deposition: Ru(EtCp)(NC₄H₄) [(ethylcyclopentadienyl)(pyrrolyl)ruthenium], after each inhibitor, on two surfaces. The first is bare TiN(100), and the second is amorphous Si₃N₄ with 4.3 NH₂ and 4.3 NH per nm²"], "method": "Plane-wave PAW DFT, on periodic slabs. Learned potentials quenched any glass and proposed the poses and paths, and r²SCAN+rVV10 refined the lowest, so it gives the structures, bond lengths and charges. The other functionals' energies are single points on those structures, with hybrids only where the slab has a gap. A lower pose or path may exist, and only a few sorts of first reaction were searched. On a layer those were up to three sorts at what is left of the surface, and one attack on the inhibitor.", "known_errors": "Such calculations failed our test of whether they predict a measured selectivity. A kinetic rule, which we fixed beforehand, turned their energies into a call of growth on one surface, on the other, or with no selectivity. It was right for 22 of 50 published cases (44%), where always saying “no selectivity” is right for 25. Of the 25 selective cases it got 6 and had 3 backwards, and it called 9 of the other 25 selective. Where all the functionals agreed it was right for 19 of 38. On 24 further cases it got 11, as does that same guess. This tests the slabs, the energies and that rule together, and says nothing of any one energy's accuracy. The simpler comparisons of rates that are given here weren't tested themselves, and neither they nor the methods' agreement should be read as a forecast of whether or where a film grows. Each surface is one small, ideal patch, which is taken to stay as it is. A rate is that of the most reactive site that was found, however scarce, so a face with few such sites can seem as reactive as one with many. Steps, grain boundaries, dirt, later reactions, the precursor's decomposition in the gas and the growth of nuclei are left out, so a ratio of first steps' rates isn't a film's selectivity. This method's transition states missed our check against measurements: r²SCAN+rVV10 put 18 of 19, mostly of small molecules on silicon and metals, lower against the gas than experiments do, and was off by 0.38 eV on average (76% of their mean size, or 3.7 decades in a rate at 250 °C), and rev-vdW-DF2 by 0.30 eV (59%). A second check judged r²SCAN+rVV10's mean errors by pass marks that we fixed beforehand. Its measurements are mostly of small molecules, and its desorptions mostly of weakly bound ones, near 200 K. The 55 free-energy barriers to desorption from metals were 22% off, mostly too high, which passes, but is no better than guessing one value for all (rev-vdW-DF2 was 30% off, mostly too low, and misses). Without Au and Ag r²SCAN+rVV10's error is 32%, which would miss. The 31 on bare oxides and graphite were 18% off, which passes (rev-vdW-DF2 was 29% off, and misses). The 20 prefactors of desorption were 1.5 decades off, mostly too high, which only just passes, but is no better than guessing one value for all. The 16 free-energy barriers to a first reaction on metals were 26% off, mostly too low, which misses (rev-vdW-DF2 was 26% off, mostly too low, and misses). The 14 free-energy barriers to a layer's decomposition on metals were 51% off, mostly too high, which misses, and is no better than guessing one value for all (rev-vdW-DF2 was 50% off, and misses). The worst was four times too high, in a perfect layer that left its fragments no free site, and 3 more layers gave no value. The 10 chances that a precursor reacts at a collision were 4.2 decades off, too high in 8, which misses, and is no better than guessing one value for all (rev-vdW-DF2 was 4.0 decades off, too high in 8, and misses). About half of those references are our estimates from the dose that saturates a face, whereas the calculation is for its best site. The 12 chances that H₂ or CH₄ reacts at a collision with a metal were 1.6 decades off, too high in 12, which passes (rev-vdW-DF2 was 1.0 decades off, too high in 10, and passes). The 43 full layers' densities were 27% off, which misses. On metals the outcome was right for 42 of 43 molecules that react on heating, and 18 of 27 that leave whole, which misses. Another 5 of its slowest cases hadn't ended. No rate was checked for a precursor of Mo, Ru or Hf, on a native oxide, or for any precursor on a layer. The Si₃N₄ slab isn't in its lowest form. The values here count from the slab as it was prepared, unless they say otherwise.", "definitions": "Energies are electronic ones, in eV, with no zero-point term. A binding energy, a top and a reaction energy count from the surface and the molecule apart, and are negative where they lie lower. A reaction's top is its highest saddle, or what stands in for one, and its products may lie higher still. Its barrier is that top above the whole molecule's bound state, as it's given. No barrier was searched between that state and the gas or a path's start, so the desorption barrier is taken as the binding's size. A reaction's values are those of the site where its path was followed, and its product may lie lower at another. A table of the fastest reaction's rates takes each method's own fastest at each temperature. But on a layer each reaction's way in from the gas was followed too, and gives the top where it's the harder step. A layer's loss counts from the intact layer, with any co-reactant apart. It's that of one of the better-held molecules, so a weaker one may go sooner, and the last ones later. A method that has no value for it is given r²SCAN+rVV10's in the fates. Those and the uptakes are a freshly dosed layer's, before any co-reactant. A star marks what is bound to the surface, and ·H a molecule or ligand that has taken up a hydrogen.", "rates": {"about": "Rates are by transition-state theory, from each named method's energies on r²SCAN+rVV10's structures, with a value for each temperature. The spread is the range of the methods' logarithms. rev-vdW-DF2 and optB88-vdW are close kin, so their agreement shows little. Gases are ideal, with their translation, rigid rotation, symmetry number and spin. Calculated vibrations are r²SCAN+rVV10's harmonic ones, of the whole molecule and of the surface's light atoms that it engages. A small imaginary one counts as real, and any under 50 cm⁻¹ is raised to that. Estimated vibrations come from a rule of ours, which turns a gas's rigid motions into soft vibrations and is fitted to calculated ones, so their prefactors are only typical ones. On 919 calculated states, most of them outside that fit, it misses the free energy's thermal part by 12% on average (about 13-fold in a rate at 280 °C), and by far more with bulky ligands, so it's shifted to match a like calculated state where there is one. For a bulky precursor that is bonded or reacting on an insulator's layer, that shift instead comes from fits of ours to how tightly its structure is held, made on about 4,000 calculated states. With each face left out in turn, they miss those states' thermal part by 5% on average (about threefold in a rate at 250 °C). They're less sure in the most crowded states, and at a top that is no saddle. On a conductor's layer the same fits are used, and are less sure, since they were made on insulators. They're corrected there by half of their mean miss on the clean face, for that precursor or else for others. Every site is taken to cover 0.2 nm², to match the calculated one, to ignore its neighbours and to trap each molecule that strikes it while it's empty. Desorption follows from that by detailed balance. “At once” marks a constant over kT/h, about 10¹³ s⁻¹, where this theory fails and no spread is given. A reaction's rate is how fast an unreacted site is converted for good, if that were its only reaction. A product can fall back until its by-product leaves, or until a further step uses it up, which is assumed to take a second. Only the time that a site spends unreacted is counted, unless a reaction's note says otherwise, so a rate can exceed that step's. A layer's group that leaves as a molecule counts as lost only once it's in the gas. An H atom that splits off an arriving molecule on a metal is assumed not to return. The rate includes the wait for a molecule, so it can't exceed the collisions, and methods that all reach that limit may still differ on the barrier. Tunnelling, other conformers and a weakly bound molecule's free gliding are left out, so the spread isn't the whole error. These are single steps on an ideal face, and not rates of growth.", "celsius": [150, 250, 350], "pressures_Pa": {"precursor": 10, "inhibitor": 100, "co-reactant": 100}}, "surfaces": {"TiN(100)": {"is": "bare TiN(100)", "work_function_eV": {"r²SCAN+rVV10": 2.79}}, "Si₃N₄": {"is": "amorphous Si₃N₄ with 4.3 NH₂ and 4.3 NH per nm²", "note": "This is one patch of 1.2 nm² of one glass, whose sites differ from each other and from other patches'. Its top has tetrahedra that share an edge, which may be unusually reactive.", "slab's_band_edges_from_the_vacuum_eV": {"r²SCAN+rVV10": {"highest_filled": -4.53, "lowest_empty": -0.76}, "HSE06-D3(BJ)": {"highest_filled": -5.15, "lowest_empty": -0.75}}}}, "precursor_on_the_clean_surfaces": {"TiN(100)": {"cell": "1.16 nm², 104 atoms before the gas, 3×3 k-points and 510 eV", "doubts": ["Some of these results are doubtful; see the notes after them."], "whole_molecule": {"held_by": "1 bond between its N and the face's Ti", "shortest_distances_Å": {"its N to the face's Ti": 2.24}, "bader_charge_of_the_bound_molecule_e": -0.11, "binding_energy_eV": {"r²SCAN+rVV10": -1.65, "rev-vdW-DF2": -1.42, "optB88-vdW": -1.66, "spread": "0.24 eV (15%)"}, "vibrations": "calculated", "desorption": {"log10_prefactor_per_second_at_250_C": 18.3, "log10_rate_constant_per_second": {"r²SCAN+rVV10": [-0.3, 3.2, 5.6], "rev-vdW-DF2": [2.3, 5.4, 7.4], "optB88-vdW": [-0.5, 3.1, 5.5], "spread": [2.8, 2.3, 1.9]}}}, "fastest_reaction_by_r²SCAN+rVV10_at_250_C": {"equation": "Ru(EtCp)(NC₄H₄) → Ru(EtCp)* + NC₄H₄*", "doubts": ["Its top is the highest structure on the lowest way through all that DFT's search calculated, and may be no true saddle.", "Some of these results are doubtful; see the notes after them."], "sort": "scission of its Ru–NC₄H₄ bond", "lengths_at_its_top_Å": {"Ru–N, parting": 2.97, "Ru–C, parting": 3.17}, "bader_charge_of_the_gas's_atoms_at_its_end_e": -0.99, "barrier_eV": {"r²SCAN+rVV10": 1.11, "rev-vdW-DF2": 1.14, "optB88-vdW": 1.07, "spread": "0.07 eV (6%)"}, "top_eV": {"r²SCAN+rVV10": -0.54, "rev-vdW-DF2": -0.28, "optB88-vdW": -0.59, "spread": "0.31 eV (57%)"}, "reaction_energy_eV": {"r²SCAN+rVV10": -2.56, "rev-vdW-DF2": -2.2, "optB88-vdW": -2.53, "spread": "0.36 eV (14%)"}, "vibrations": "calculated and estimated", "log10_prefactor_per_second_at_250_C": 13.2, "notes_on_the_results": {"doubts": ["An approximate top stands in for its transition state, so its rate is rough.", "A stretch of that way, between two like minima, has no located saddle, and a higher one may lie there.", "Its reaction energy is that of a lower form of the product, to which no way was calculated."]}}, "log10_rate_of_the_fastest_reaction_per_site_per_second": {"r²SCAN+rVV10": [2.6, 2.8], "rev-vdW-DF2": [-0.3, 1.0, 0.7], "optB88-vdW": [0.6, 2.9, 3.2]}, "other_reactions": [{"equation": "Ru(EtCp)(NC₄H₄) → C₁₁H₁₂NRu* + H*, by C–H scission, with the H going to the face's N", "doubts": ["Some of these results are doubtful; see the notes after them."], "r²SCAN+rVV10": {"reaction_energy_eV": -0.91}, "notes_on_the_results": {"doubts": ["At 250 °C its product mostly falls back.", "On its path the molecule comes near its periodic image, so the values include that contact."]}}, {"equation": "Ru(EtCp)(NC₄H₄) → C₁₁H₁₂NRu* + H*, by C–H scission, on the face's metal atoms", "doubts": ["Some of these results are doubtful; see the notes after them."], "r²SCAN+rVV10": {"top_eV": -0.53, "reaction_energy_eV": -1.63}, "notes_on_the_results": {"doubts": ["Its path passes through a minimum at -2.63 eV in r²SCAN+rVV10, and its rate includes the wait there, with another state's vibrations standing in for that minimum's."]}}, {"equation": "Ru(EtCp)(NC₄H₄) → Ru(NC₄H₄)* + EtCp*", "doubts": ["Some of these results are doubtful; see the notes after them."], "r²SCAN+rVV10": {"top_eV": 0.01, "reaction_energy_eV": -1.71}, "notes_on_the_results": {"doubts": ["Its path passes through a minimum at -2.60 eV in r²SCAN+rVV10, and its rate includes the wait there, with another state's vibrations standing in for that minimum's.", "On its path the molecule comes near its periodic image, so the values include that contact."]}}], "notes_on_the_results": {"doubts": ["The lowest pose, at -2.58 eV in r²SCAN+rVV10, has one of the molecule's own bonds open. It isn't taken as the bound molecule, as a reaction's path opens such a bond on its way. That can be easy, and a molecule that settles in that pose is held more firmly, and may face higher barriers, than is given."]}}, "Si₃N₄": {"cell": "1.16 nm², 105 atoms before the gas, 1×1 k-points and 510 eV", "whole_molecule": {"held_by": "2 hydrogen bonds between its N and the face's H", "shortest_distances_Å": {"its N to the face's H": 2.08}, "bader_charge_of_the_bound_molecule_e": 0.02, "binding_energy_eV": {"r²SCAN+rVV10": -0.95, "rev-vdW-DF2": -0.86, "optB88-vdW": -1.13, "HSE06-D3(BJ)": -1.05, "ωB97M-V": -1.06, "spread": "0.27 eV (28%)"}, "vibrations": "calculated", "desorption": {"log10_prefactor_per_second_at_250_C": 17.9, "log10_rate_constant_per_second": {"r²SCAN+rVV10": [8.1, 10.0, 11.3], "rev-vdW-DF2": [9.1, 10.8, 11.9], "optB88-vdW": [5.9, 8.2, 9.8], "HSE06-D3(BJ)": [6.8, 9.0, 10.4], "ωB97M-V": [6.7, 8.9, 10.3], "spread": [3.2, 2.6, 2.1]}}}, "fastest_reaction_by_r²SCAN+rVV10_at_250_C": {"equation": "N–H* + Ru(EtCp)(NC₄H₄) → N–Ru(EtCp)* + pyrrole", "doubts": ["Its rate, and any one energy for its whole equation, let the by-product leave as the product takes its settled form, which has more bonds to the face. No barrier to that was searched for, so the rate is an upper limit."], "sort": "exchange of its NC₄H₄ with the face's N–H", "lengths_at_its_top_Å": {"N–H, parting": 1.37, "H–N, forming": 1.23, "Ru–N, forming": 2.19}, "barrier_eV": {"r²SCAN+rVV10": 1.22, "rev-vdW-DF2": 1.17, "optB88-vdW": 1.17, "HSE06-D3(BJ)": 1.31, "ωB97M-V": 1.55, "spread": "0.38 eV (31%)"}, "top_eV": {"r²SCAN+rVV10": 0.28, "rev-vdW-DF2": 0.31, "optB88-vdW": 0.04, "HSE06-D3(BJ)": 0.26, "ωB97M-V": 0.49, "spread": "0.45 eV (161%)"}, "vibrations": "calculated", "log10_prefactor_per_second_at_250_C": 12.2}, "log10_rate_of_the_fastest_reaction_per_site_per_second": {"r²SCAN+rVV10": [-5.6, -4.8, -4.2], "rev-vdW-DF2": [-5.6, -4.8, -4.3], "optB88-vdW": [-2.4, -2.2, -2.1], "HSE06-D3(BJ)": [-4.9, -4.3, -3.8], "ωB97M-V": [-7.6, -6.5, -5.7], "spread": [5.2, 4.3, 3.6]}, "other_reactions": [{"equation": "N–H* + Ru(EtCp)(NC₄H₄) → N–Ru(NC₄H₄)* + EtCpH", "r²SCAN+rVV10": {"the_same_with_the_product_settled_to_a_lower_form_which_the_rates_do_not_use_eV": 2.87}, "notes_on_the_results": {"doubts": ["At 250 °C its product mostly falls back."]}}]}}, "inhibitor_on_the_clean_surfaces": {"TiN(100)": {"cell": "1.16 nm², 104 atoms before the gas, 3×3 k-points and 510 eV", "whole_molecule": {"held_by": "2 bonds between its N and the face's Ti", "shortest_distances_Å": {"its N to the face's Ti": 2.5}, "its_most_stretched_bond": "Si–N, by 4%", "bader_charge_of_the_bound_molecule_e": -0.07, "binding_energy_eV": {"r²SCAN+rVV10": -1.43, "rev-vdW-DF2": -1.17, "optB88-vdW": -1.4, "spread": "0.26 eV (18%)"}, "vibrations": "calculated", "desorption": {"log10_prefactor_per_second_at_250_C": 20.5, "log10_rate_constant_per_second": {"r²SCAN+rVV10": [4.8, 7.8, 9.8], "rev-vdW-DF2": [7.9, 10.3, 11.9], "optB88-vdW": [5.2, 8.2, 10.1], "spread": [3.1, 2.5, 2.1]}}}, "fastest_reaction_by_r²SCAN+rVV10_at_250_C": {"equation": "SiMe₂(NMe₂)₂ → SiMe₂(NMe₂)* + NMe₂*", "doubts": ["Some of these results are doubtful; see the notes after them."], "sort": "scission of its Si–NMe₂ bond", "lengths_at_its_top_Å": {"Si–N, parting": 2.28}, "bader_charge_of_the_gas's_atoms_at_its_end_e": 0.17, "barrier_eV": {"r²SCAN+rVV10": 0.98, "rev-vdW-DF2": 0.99, "optB88-vdW": 1.02, "spread": "0.04 eV (4%)"}, "top_eV": {"r²SCAN+rVV10": -0.45, "rev-vdW-DF2": -0.18, "optB88-vdW": -0.37, "spread": "0.27 eV (60%)"}, "reaction_energy_eV": {"r²SCAN+rVV10": -1.52, "rev-vdW-DF2": -1.19, "optB88-vdW": -1.42, "spread": "0.33 eV (22%)"}, "vibrations": "calculated", "log10_prefactor_per_second_at_250_C": 11.1, "notes_on_the_results": {"doubts": ["Its reaction energy is that of a lower form of the product, to which no way was calculated."]}}, "log10_rate_of_the_fastest_reaction_per_site_per_second": {"r²SCAN+rVV10": [-0.4, -0.8, -2.6], "rev-vdW-DF2": [-2.9, -3.6, -5.2], "optB88-vdW": [-1.0, -1.6, -3.3], "spread": [2.5, 2.8, 2.6]}, "other_reactions": [{"equation": "SiMe₂(NMe₂)₂ → C₆H₁₇N₂Si* + H*, by C–H scission, with the H going to the face's N", "r²SCAN+rVV10": {"reaction_energy_eV": -0.26}, "notes_on_the_results": {"doubts": ["At 250 °C its product mostly falls back."]}}, {"equation": "SiMe₂(NMe₂)₂ → C₆H₁₇N₂Si* + H*, by C–H scission, on the face's metal atoms", "r²SCAN+rVV10": {"top_eV": 0.14, "reaction_energy_eV": -1.25}}]}, "Si₃N₄": {"cell": "1.16 nm², 105 atoms before the gas, 1×1 k-points and 510 eV", "whole_molecule": {"held_by": "1 hydrogen bond between its N and the face's H", "shortest_distances_Å": {"its N to the face's H": 2.31}, "bader_charge_of_the_bound_molecule_e": 0.0, "binding_energy_eV": {"r²SCAN+rVV10": -0.75, "rev-vdW-DF2": -0.66, "optB88-vdW": -0.92, "HSE06-D3(BJ)": -0.81, "ωB97M-V": -0.87, "spread": "0.26 eV (35%)"}, "vibrations": "calculated", "desorption": {"log10_prefactor_per_second_at_250_C": 18.2, "log10_rate_constant_per_second": {"r²SCAN+rVV10": [10.6, 12.0, 13.0], "rev-vdW-DF2": [11.7, 12.9, "at once"], "optB88-vdW": [8.6, 10.4, 11.7], "HSE06-D3(BJ)": [9.9, 11.5, 12.5], "ωB97M-V": [9.2, 11.0, 12.1], "spread": [3.1, 2.5, null]}}}, "fastest_reaction_by_r²SCAN+rVV10_at_250_C": {"equation": "N–H* + SiMe₂(NMe₂)₂ → N–SiMe₂(NMe₂)* + HNMe₂", "sort": "exchange of its NMe₂ with the face's N–H", "lengths_at_its_top_Å": {"N–H, parting": 1.69, "H–N, forming": 1.07, "Si–N, forming": 2.45}, "barrier_eV": {"r²SCAN+rVV10": 1.43, "rev-vdW-DF2": 1.38, "optB88-vdW": 1.43, "HSE06-D3(BJ)": 1.43, "ωB97M-V": 1.49, "spread": "0.11 eV (8%)"}, "top_eV": {"r²SCAN+rVV10": 0.68, "rev-vdW-DF2": 0.72, "optB88-vdW": 0.5, "HSE06-D3(BJ)": 0.61, "ωB97M-V": 0.62, "spread": "0.22 eV (32%)"}, "reaction_energy_with_the_by_product_in_the_gas_eV": {"r²SCAN+rVV10": -0.47, "rev-vdW-DF2": -0.41, "optB88-vdW": -0.56, "HSE06-D3(BJ)": -0.62, "ωB97M-V": -0.55, "spread": "0.21 eV (45%)"}, "desorption_barrier_of_the_by_product_eV": {"r²SCAN+rVV10": 0.43, "rev-vdW-DF2": 0.41, "optB88-vdW": 0.52, "HSE06-D3(BJ)": 0.48, "ωB97M-V": 0.45, "spread": "0.11 eV (26%)"}, "vibrations": "calculated", "log10_prefactor_per_second_at_250_C": 11.3}, "log10_rate_of_the_fastest_reaction_per_site_per_second": {"r²SCAN+rVV10": [-10.9, -9.2, -8.0], "rev-vdW-DF2": [-11.4, -9.6, -8.3], "optB88-vdW": [-8.8, -7.5, -6.6], "HSE06-D3(BJ)": [-10.1, -8.6, -7.5], "ωB97M-V": [-10.3, -8.7, -7.6], "spread": [2.6, 2.1, 1.7]}}}, "inhibitor_layers": {"TiN(100)": {"form": "a layer of SiC₄H₁₂N and C₂H₆N from SiMe₂(NMe₂)₂, held by Si–N and N–Ti bonds (SiMe₂(NMe₂)₂ → SiC₄H₁₂N* + C₂H₆N*)", "molecules_in_the_cell": 2, "molecules_per_nm2": 1.1, "height_Å": 4.0, "bonds_to_the_face_of_its_largest_fragment": {"Si–N": {"for_each_molecule": 1.0, "mean_Å": 1.73}, "N–Ti": {"for_each_molecule": 1.0, "mean_Å": 2.36}}, "share_of_the_face_hidden_from_above": 0.72, "widest_opening_from_above_Å": 2.9, "widest_opening_with_one_missing_Å": 9.0, "energy_of_adding_the_first_eV": {"r²SCAN+rVV10": -1.53, "rev-vdW-DF2": -1.19, "optB88-vdW": -1.41, "spread": "0.34 eV (22%)"}, "loss_by_heat": {"equation": "C₄H₁₂NSi* → CH₃* + C₃H₉NSi*", "doubts": ["Only the scission of one of each molecule's Si–C bonds was searched. Its other bonds may part far sooner.", "Some of these results are doubtful; see the notes after them."], "top_eV": {"r²SCAN+rVV10": 1.71, "rev-vdW-DF2": 1.73, "optB88-vdW": 1.75, "spread": "0.04 eV (2%)"}, "reaction_energy_eV": {"r²SCAN+rVV10": 1.44, "rev-vdW-DF2": 1.49, "optB88-vdW": 1.44, "spread": "0.05 eV (3%)"}, "vibrations": "calculated and estimated", "log10_rate_of_crossing_its_top_per_molecule_per_second": {"r²SCAN+rVV10": [-7.1, -3.3, -0.7], "rev-vdW-DF2": [-7.4, -3.5, -0.9], "optB88-vdW": [-7.6, -3.6, -1.0], "spread": [0.5, 0.3, 0.3]}, "notes_on_the_results": {"doubts": ["By r²SCAN+rVV10 at 250 °C its product mostly falls back, so its rate of crossing is an upper limit on its decomposing by this path.", "In C₄H₁₂NSi* → CH₃* + C₃H₉NSi* nothing was followed to the gas. Its products lie where the path ended, which may be far above their lowest places. So the molecule may decompose nearly as fast as it crosses that top."]}}, "loss_by_H₂": {"equation": "C₄H₁₂NSi* + H₂ → C₄H₁₃NSi + H*", "top_eV": {"r²SCAN+rVV10": 2.3, "rev-vdW-DF2": 2.22, "optB88-vdW": 2.23, "spread": "0.08 eV (3%)"}, "reaction_energy_with_the_by_product_in_the_gas_eV": {"r²SCAN+rVV10": 2.09, "rev-vdW-DF2": 1.86, "optB88-vdW": 2.05, "spread": "0.23 eV (11%)"}, "vibrations": "calculated", "log10_rate_per_molecule_per_second": {"r²SCAN+rVV10": [-24.6, -19.1, -15.4], "rev-vdW-DF2": [-23.7, -18.4, -14.8], "optB88-vdW": [-23.7, -18.4, -14.8], "spread": [0.9, 0.7, 0.6]}, "notes_on_the_results": {"doubts": ["Bonds other than its own changed too, and the energies include that."]}}}, "Si₃N₄": {"no_layer": "No layer was built, since by r²SCAN+rVV10 the whole molecule leaves within a second even at 100 °C, and no reaction that was found would leave a lasting product within an hour at 1 kPa and up to 400 °C."}}, "precursor_on_a_full_layer": {"TiN(100)": {"note": "These take the layer as given, though r²SCAN+rVV10 doesn't show it to stay at 350 °C.", "cell": "1.78 nm², with 214 atoms in the slab and its layer, 2×2 k-points and a cutoff of 510 eV", "not_searched": ["The clean face's reaction Ru(EtCp)(NC₄H₄) → Ru(NC₄H₄)* + EtCp* wasn't searched here.", "The clean face's reaction Ru(EtCp)(NC₄H₄) → C₁₁H₁₂NRu* + H*, by C–H scission, with the H going to the face's N wasn't searched here.", "The products of scission of its Ru–NC₄H₄ bond didn't keep their bonds as DFT relaxed them."], "whole_molecule": {"held_by": "no bond or hydrogen bond, going by distances", "shortest_distances_Å": {"its N to the face's Ti": 3.1}, "height_of_its_Ru_above_the_undisturbed_layer's_highest_heavy_atom_Å": 2.3, "bader_charge_of_the_bound_molecule_e": 0.0, "binding_energy_eV": {"r²SCAN+rVV10": -0.71, "rev-vdW-DF2": -0.54, "optB88-vdW": -0.8, "spread": "0.26 eV (37%)"}, "vibrations": "estimated", "desorption": {"log10_prefactor_per_second_at_250_C": 18.0, "log10_rate_constant_per_second": {"r²SCAN+rVV10": [10.8, 12.2, "at once"], "rev-vdW-DF2": [12.9, "at once", "at once"], "optB88-vdW": [9.7, 11.3, 12.4], "spread": [3.2, null, null]}}}, "fastest_reaction_by_r²SCAN+rVV10_at_250_C": {"equation": "Ru(EtCp)(NC₄H₄) → C₁₁H₁₂NRu* + H*, by C–H scission, on the face's metal atoms", "doubts": ["Some of these results are doubtful; see the notes after them."], "sort": "scission of one of its C–H bonds on the face's metal atoms", "lengths_at_its_top_Å": {"C–H, parting": 1.75}, "barrier_eV": {"r²SCAN+rVV10": 1.75, "rev-vdW-DF2": 1.85, "optB88-vdW": 1.79, "spread": "0.10 eV (6%)"}, "reaction_energy_eV": {"r²SCAN+rVV10": 0.43, "rev-vdW-DF2": 0.82, "optB88-vdW": 0.42, "spread": "0.40 eV (93%)"}, "vibrations": "estimated", "log10_prefactor_per_second_at_250_C": 11.2, "notes_on_the_results": {"doubts": ["By r²SCAN+rVV10 at 250 °C its H could return within a second, so its rate holds only if that H is carried off.", "Its saddle wasn't followed down to the reactants and the products."]}}, "log10_rate_of_the_fastest_reaction_per_site_per_second": {"r²SCAN+rVV10": [-14.6, -12.3, -10.8], "rev-vdW-DF2": [-17.8, -14.9, -13.0], "optB88-vdW": [-13.8, -11.7, -10.3], "spread": [4.0, 3.2, 2.7]}}}, "precursor_on_a_layer_with_one_molecule_missing": {"TiN(100)": {"note": "These take the layer as given, though r²SCAN+rVV10 doesn't show it to stay at 350 °C.", "cell": "1.78 nm², with 187 atoms in the slab and its layer, 2×2 k-points and a cutoff of 510 eV", "not_searched": ["No further reaction was searched, since in the learned potential the precursor reacts freely with the face itself."], "whole_molecule": {"held_by": "bonding of its Ru to the face's N and bonding of its N to the face's Ti", "shortest_distances_Å": {"its N to the face's Ti": 2.21, "its Ru to the face's N": 2.04}, "height_of_its_Ru_above_the_undisturbed_layer's_highest_heavy_atom_Å": -1.0, "bader_charge_of_the_bound_molecule_e": -0.67, "binding_energy_eV": {"r²SCAN+rVV10": -2.64, "rev-vdW-DF2": -2.34, "optB88-vdW": -2.69, "spread": "0.35 eV (13%)"}, "vibrations": "estimated", "desorption": {"log10_prefactor_per_second_at_250_C": 18.1, "log10_rate_constant_per_second": {"r²SCAN+rVV10": [-12.3, -6.5, -2.5], "rev-vdW-DF2": [-8.7, -3.6, -0.1], "optB88-vdW": [-12.9, -6.9, -2.9], "spread": [4.2, 3.3, 2.8]}}}, "fastest_reaction_by_r²SCAN+rVV10_at_250_C": {"equation": "Ru(EtCp)(NC₄H₄) → C₁₁H₁₂NRu* + H*, by C–H scission, on the face's metal atoms", "sort": "scission of one of its C–H bonds on the face's metal atoms", "lengths_at_its_top_Å": {"C–H, parting": 1.52}, "barrier_eV": {"r²SCAN+rVV10": 1.83, "rev-vdW-DF2": 1.83, "optB88-vdW": 1.85, "spread": "0.02 eV (1%)"}, "top_eV": {"r²SCAN+rVV10": -0.81, "rev-vdW-DF2": -0.51, "optB88-vdW": -0.83, "spread": "0.32 eV (40%)"}, "reaction_energy_eV": {"r²SCAN+rVV10": -2.53, "rev-vdW-DF2": -2.14, "optB88-vdW": -2.45, "spread": "0.39 eV (15%)"}, "vibrations": "estimated", "log10_prefactor_per_second_at_250_C": 12.2}, "log10_rate_of_the_fastest_reaction_per_site_per_second": {"r²SCAN+rVV10": [-8.1, -4.3, -1.6], "rev-vdW-DF2": [-8.2, -4.3, -1.7], "optB88-vdW": [-8.5, -4.5, -1.8], "spread": [0.4, 0.2, 0.2]}}}, "comparison": {"about": "These are calculated steps on ideal slabs, and no forecast of whether or where a film grows, even where the methods agree. A rule that we built on such steps called 22 of 50 published cases of selective deposition rightly (44%), where always saying “no selectivity” gets 25. What follows comes from the same states as the rates above. The precursor's uptake is how often an empty site gains it for at least a second. Where the bound molecule stays that long, every collision is assumed to count, less any that a calculated saddle before that state turns back. Otherwise it's the collisions times the chance of its likeliest reaction that leaves its central atom there. It has a range where a product can fall back or carry that atom off, or where the whole molecule, if it ignored its neighbours, would fill most sites but leaves within a second, as the further step that uses that state up takes a second or no time. Where r²SCAN+rVV10 has a by-product leave within that second, its calculated exit is the further step, and gives no range. By our own criterion the inhibitor stays where a lone molecule takes the layer's form within 100 s at 100 Pa, and then can't return to the gas within a second. A form that loses an H to a metal, or an acidic one to a bare metallic nitride's N or a metal's adsorbed O (whose hop to the metal is assumed), stays instead unless it's over 0.2 eV uphill in free energy, with that H adsorbed or gone as H₂ at 0.1 Pa, and always where we lack the H's energy. The layer is then taken to be complete, unless heat removes one of its molecules, or takes one over the top of a scission on a metal (other than a β hydrogen's), within a second, which may only thin it, and the precursor then has no rate. Nor has it where a form that wouldn't last crosses such a top, or loses one of two fragments other than H, sooner than it returns to the gas. Otherwise, where no form stays the surface is taken to be clean, though a few molecules may still break there, and where only another form does, whose layer wasn't calculated, the precursor has no rate. A layer is full by our own cut-off on what a further molecule gains, and a missing molecule's site is as it was before the inhibitor came. Further bonds, cross-links and reactions of a molecule's leftover ligands are left out, and only a few sorts of loss were searched. A form that has given off a by-product is assumed not to return, though on a hydroxylated oxide it might, by taking a neighbouring OH's proton.", "the_inhibitor's_fate": {"TiN(100)": {"note": "These leave out a possible way of decomposing, which wasn't searched.", "r²SCAN+rVV10": ["stays", "stays", "doesn't stay"], "rev-vdW-DF2": ["reacts too slowly to stay", "doesn't stay", "doesn't stay"], "optB88-vdW": ["stays", "stays", "doesn't stay"]}, "Si₃N₄": {"r²SCAN+rVV10": ["reacts too slowly to stay", "reacts too slowly to stay", "reacts too slowly to stay"], "rev-vdW-DF2": ["reacts too slowly to stay", "reacts too slowly to stay", "reacts too slowly to stay"], "optB88-vdW": ["reacts too slowly to stay", "reacts too slowly to stay", "reacts too slowly to stay"], "HSE06-D3(BJ)": ["reacts too slowly to stay", "reacts too slowly to stay", "reacts too slowly to stay"], "ωB97M-V": ["reacts too slowly to stay", "reacts too slowly to stay", "reacts too slowly to stay"]}}, "log10_of_the_precursor's_uptake_on_TiN(100)_over_that_on_Si₃N₄": {"without the inhibitor": {"r²SCAN+rVV10": [9.8, 8.8, 8.0], "rev-vdW-DF2": [9.0, 7.4, 6.3], "optB88-vdW": [6.6, 6.4, 6.1], "spread": [3.2, 2.4, 1.9]}}, "at_250_C": {"the inhibitor": "By r²SCAN+rVV10, on TiN(100) the inhibitor stays, and on Si₃N₄ it reacts too slowly to stay. On TiN(100) the layer may decompose far sooner than calculated, by a scission that wasn't searched. On TiN(100) each of its molecules keeps a reactive group on its Si, whose further reactions are left out. By rev-vdW-DF2, on TiN(100) it doesn't stay.", "without the inhibitor": "By r²SCAN+rVV10, on TiN(100) the precursor is taken up by reacting (Ru(EtCp)(NC₄H₄) → C₁₁H₁₂NRu* + H*, by C–H scission, on the face's metal atoms), at about 10^4 s⁻¹. On TiN(100) the uptake is that into a deep minimum on that path, from which the rest of the reaction can be far slower. On TiN(100) that holds only if the H that it loses doesn't return. On Si₃N₄ the precursor is taken up by reacting (N–H* + Ru(EtCp)(NC₄H₄) → N–Ru(EtCp)* + pyrrole), at about 10^-5 s⁻¹. On Si₃N₄ part of that reaction's way has no calculated top, so the rate may be too high. Its calculated uptake is at least tenfold faster on TiN(100) by all 3 methods."}}, "run_times": {"about": "Measured hours of all the calculations that this pair draws on, most of which other records share. A card is a GPU.", "programs": ["dft", "dft", "PET-MAD-S 1.6.0", "dft-python", "simple-dftd3 1.7"], "r²SCAN+rVV10": {"core_hours": 3474.6}, "rev-vdW-DF2": {"core_hours": 146.12}, "optB88-vdW": {"core_hours": 170.35}, "HSE06-D3(BJ)": {"core_hours": 42.99, "card_hours": 0.03}, "ωB97M-V": {"core_hours": 107.8, "card_hours": 0.06}, "searches, and other runs": {"core_hours": 740.62, "card_hours": 0.22}}}